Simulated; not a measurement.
{"formula": "CsGdMo2O8", "space_group": "P2/c", "property": "magnetic ordering temperature, exchange couplings and magnons", "method": {"name": "r²SCAN fit to collinear orders' energies, with a classical Monte Carlo", "program": "The DFT code and UppASD 6.0.2", "known_error": "Our tests had too few crystals with such spins to give its error."}, "notes": ["These values belong to the calculated collinear order, which may well not be the real one, and another order would have others.", "The couplings are from the energies of collinear orders, with the relaxed crystal held. 15 runs were made, in cells of up to 48 atoms. The k-meshes have 12 to 24 points.", "The Curie–Weiss temperature is much rougher than an ordering temperature, and can have the wrong sign where couplings compete.", "A coupling's neighbours are the number of such pairs that an atom of its first site has, on average.", "With the same couplings, quantum spins S would have mean-field and Curie–Weiss temperatures (S + 1)/S times as large as these classical ones.", "The model leaves out the spins' dipolar energy, which matters where they order at a few kelvin.", "The remaining notes are on the crystal's structure and ground state.", "In a wide-gap oxide of Ti, V, Nb, Ta, Mo or W, the gap in r²SCAN is typically 0 to 15% below the measured edge of absorption, by our tests.", "r²SCAN can choose the wrong magnetic order, or give one to a crystal that really has none."], "caution": "Some of these results are doubtful; see the notes after them.", "structure": {"cell": {"a": 9.663, "b": 5.067, "c": 8.094, "beta": 92.84}, "sites": [["Cs", "2e", 0, 0.0563, 0.25], ["Gd", "2f", 0.5, 0.9986, 0.25], ["Mo", "4g", 0.3044, 0.4792, 0.4881], ["O", "4g", 0.1409, 0.3851, 0.9762], ["O", "4g", 0.3134, 0.2656, 0.6625], ["O", "4g", 0.3138, 0.2624, 0.3162], ["O", "4g", 0.4324, 0.2528, 0.9961]], "relaxed_in": "r²SCAN", "starting_structure": "a calculated one from the Materials Project"}, "values": {"neel_temperature_K": 0.12, "mean_field_temperature_K": 0.53, "curie_weiss_temperature_K": -0.67, "model_keeps_the_order": true, "magnon_bandwidth_meV": 0.044, "fastest_magnon_speed_km_per_s": 0.027, "mean_spins_with_what_they_induce_μB": {"Gd": 7.0}, "chief_couplings": [{"pair": "Gd–Gd", "distance_Å": 4.05, "neighbours": 2, "spins": "opposed", "J_meV": -0.06}, {"pair": "Gd–Gd", "distance_Å": 5.07, "neighbours": 2, "spins": "parallel", "J_meV": -0.01}, {"pair": "Gd–Gd", "distance_Å": 6.47, "neighbours": 2, "spins": "opposed", "J_meV": -0.01}]}, "ground_state": {"method": "r²SCAN", "program": "dft", "energy_above_hull_meV_per_atom": 0, "magnetic_order": "antiferromagnetic", "kind_of_order_is_decided_in_this_method": false}, "notes_on_the_results": {"notes": ["They are fitted to E = −Σ J e·e over pairs of unit vectors, so a positive J favours parallel spins. There are 5 couplings, out to 9.7 Å, which take in those of longer bonds. Of the couplings, 2 are too small to tell from none, and taken as none. The fit has no separate term for one bond within that reach. The fit misses the energies by 0.00 meV per spin, where those energies span 0.15 meV per spin.", "All of one atom's couplings add up to: Gd +0.14 meV. In such a sum each counts as positive where it favours this order. In the model, parallel spins lie 0.15 meV per spin above this order, with the structure held.", "In the model this order is stable against every small turn, so no spiral, canting or other order lies lower.", "In one direction its order has next to no stiffness, since its layers or chains are hardly coupled or since couplings cancel, and a lone layer or chain of such spins never quite orders. So the Monte Carlo's figure is only an estimate: the temperature at which the order spreads across the finite sample that was simulated, or across one of its layers. Whether and where the real crystal orders would depend on its anisotropy and on quantum fluctuations, which are left out.", "The magnons are from linear spin-wave theory without anisotropy. The long waves' speed in the slowest direction couldn't be settled.", "The remaining notes are on the crystal's structure and ground state.", "Learned potentials relaxed some other structures of this formula and put them higher, and DFT didn't calculate them, so one may still be lower.", "The magnetic order is undecided, since the lowest states are too close to rank with confidence."]}, "run_times": {"this_property": ["r²SCAN single point, 2 runs (24 atoms, 24 k-points, spin-polarised): 29 to 54 s each on 4 vCPUs (AMD EPYC).", "r²SCAN single point, 13 runs (48 atoms, spin-polarised): from 17 s (16 k-points) to 28 s (18 k-points) on 16 vCPUs (AMD EPYC), summing to 4.9 min.", "UppASD, classical Heisenberg Monte Carlo temperature scan with the model's ground state and spin waves (2 spins and 6 couplings per cell, supercells of some thousands of spins): 26 s on 16 vCPUs (AMD EPYC).", "Together these used 91 vCPU-minutes."]}}